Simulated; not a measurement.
{"reaction": "SiF3(hmds) → SiF3 + hmds", "what": "Loss of hmds from (bis(trimethylsilyl)amino)trifluorosilane as a radical, in the gas", "ligands": {"hmds": "bis(trimethylsilyl)amido"}, "about": "Each species is calculated as one uncharged molecule in vacuum, in its lowest form found, whatever its form in a real solid, liquid or vapour. Molecules are chosen to fill series, and some have never been made.", "series": ["Loss of X from SiF3X as a radical, in the gas", "Loss of hmds from Si(hmds)Z3 as a radical, in the gas"], "method": {"program": "The DFT code, in Gaussian basis sets, with all electrons and scalar relativity (X2C).", "structures": "Shapes, conformers and spins were searched with the learned potential OrbMol-v2. The lowest few of each spin were then relaxed in PBE0-D3(BJ), which also gave the harmonic vibrations. That used x2c-TZVPPall on C and H, and the energies' basis on other atoms.", "energies": "Single points on those structures, each with a search for lower electronic states, in x2c-TZVPPall (quadruple zeta from K on) with added diffuse functions, and with no counterpoise correction. Open shells are unrestricted, and so is a singlet where that lowers it. Each species has the spin that is lowest in ωB97M-V, which is the main method. ωB97M(2) is a double hybrid.", "CCSD(T)": "On restricted Hartree–Fock orbitals, in x2c-TZVPPall, plus MP2's change on going to x2c-QZVPPall with added diffuse functions. Hf to Hg instead have cc-pwCVTZ-PP and cc-pwCVQZ-PP, with core potentials. The valence is correlated, with any shells just under it, and the rest is frozen. It isn't extrapolated to a complete basis.", "thermal_terms": "An ideal gas at 1 bar, of rigid rotors with PBE0-D3(BJ)'s unscaled harmonic vibrations. The entropy of modes under about 100 cm⁻¹ is damped by Grimme's formula. Only one conformer counts, so entropies and free energies of floppy molecules are rough. All the methods share these terms, and the spin–orbit shift.", "charges_and_bond_orders": "Intrinsic charges and spin populations come from the DFT code's own form of intrinsic atomic orbitals, and bond orders are Wiberg–Mayer indices in similar orbitals.", "spin_orbit_coupling": "Only degenerate radicals' first-order lowering is counted, from their PBE0 orbitals, or for a free atom from the DFT code's built-in PBE atom."}, "check_against_measurements": "This reaction counts as unchecked, as the check had too few cases like it. On 36 measured main-group bond enthalpies (nearly all to H, halogens or alkyls, and none of them to Ga or In), ωB97M-V is off by a mean of 10 kJ/mol (3.1%), and passes the marks that were set beforehand.", "check_of_the_search": "Of 139 random reactions that were searched again, with 2.5 times the effort and other random starts, 0 of 263 species and 2 of 32 saddles came out over 4 kJ/mol lower. The largest fall in a barrier was 41 kJ/mol (13%). The reaction enthalpies moved by a mean of 0.1 kJ/mol (0.04%). That leaves out 1 whose repeat hadn't ended.", "products_less_reactants": {"enthalpy_at_298_K_kJ_per_mol": {"ωB97M-V": 529.9, "PBE0-D3(BJ)": 501.7, "r²SCAN-D4": 488.4, "ωB97M(2)": 525.2, "CCSD(T)": 525.9}, "agreement": "The 5 values agree on its sign. They span 42 kJ/mol, or 8% of ωB97M-V's.", "its_parts_kJ_per_mol": {"ωB97M-V electronic energy": 542.3, "spin–orbit shift": 0.0, "PBE0-D3(BJ) zero-point energy": -15.6, "heating to 298 K": 3.3}, "PBE0-D3(BJ)_entropy_at_298_K_J_per_mol_K": 213, "ωB97M-V_Gibbs_energy_at_1_bar_kJ_per_mol": {"298 K": 466, "500 K": 423, "700 K": 380}, "D3(BJ)_dispersion's_part_of_PBE0's_value_kJ_per_mol": 23.6}, "the_broken_bond_in_PBE0-D3(BJ)": {"ligand": "hmds", "distances_Å": {"Si–N": 1.678}, "bond_order": 0.91, "relaxed_force_constant_N_per_m": 491, "ligand's_intrinsic_charge_e": -0.31, "ligand's_Bader_charge_e": -0.72, "electronic_energy_to_part_the_unrelaxed_fragments_kJ_per_mol": 530, "their_relaxation_afterwards_kJ_per_mol": {"the rest": -2, "the ligand": -14}}, "ceilings_on_the_rate": {"method": "A rough ceiling, as no path was searched: the equilibrium constant, times the rate at which the two products would rejoin if every collision of hard spheres 5 Å across did so, and at most kT/h. A barrier to rejoining, a change of spin or the need to line up makes the real rate lower, perhaps by powers of ten. It's the forward rate alone, in the high-pressure limit, so a small molecule at a reactor's pressure can be far slower, and a surface far faster. The rates aren't checked against measurements, and an error of 10 kJ/mol changes one 8-fold at 300 °C. The methods share their entropies, whose error can be tenfold too, and isn't in the spread.", "200 °C": {"log10_of_the_rate_per_s": {"ωB97M-V": -37.6, "PBE0-D3(BJ)": -34.5, "r²SCAN-D4": -33.0, "ωB97M(2)": -37.1, "CCSD(T)": -37.2}, "spread_across_methods_in_powers_of_ten": 4.6, "in_ωB97M-V": {"set_by": "the products' parting", "ΔH_kJ_per_mol": 529, "log10_of_the_prefactor_of_exp(−ΔH/RT)_per_s": 20.8}}, "300 °C": {"log10_of_the_rate_per_s": {"ωB97M-V": -27.4, "PBE0-D3(BJ)": -24.9, "r²SCAN-D4": -23.6, "ωB97M(2)": -27.0, "CCSD(T)": -27.1}, "spread_across_methods_in_powers_of_ten": 3.8, "in_ωB97M-V": {"set_by": "the products' parting", "ΔH_kJ_per_mol": 528, "log10_of_the_prefactor_of_exp(−ΔH/RT)_per_s": 20.7}}, "400 °C": {"log10_of_the_rate_per_s": {"ωB97M-V": -20.3, "PBE0-D3(BJ)": -18.1, "r²SCAN-D4": -17.1, "ωB97M(2)": -19.9, "CCSD(T)": -20.0}, "spread_across_methods_in_powers_of_ten": 3.2, "in_ωB97M-V": {"set_by": "the products' parting", "ΔH_kJ_per_mol": 527, "log10_of_the_prefactor_of_exp(−ΔH/RT)_per_s": 20.6}}}, "species": [{"species": "SiF3(hmds)", "name": "(bis(trimethylsilyl)amino)trifluorosilane", "formula": "C6H18F3NSi3", "spin": "singlet", "starts_relaxed": {"by the learned potential": 32, "by DFT, until clearly higher": 1}, "in_PBE0-D3(BJ)": {"bonds_to_the_centre": [{"ligand": "F", "count": 3, "distances_Å": {"Si–F": 1.58}, "bond_order": 0.67, "relaxed_force_constant_N_per_m": 560, "ligand's_intrinsic_charge_e": -0.55}, {"ligand": "hmds", "count": 1, "distances_Å": {"Si–N": 1.678}, "bond_order": 0.91, "relaxed_force_constant_N_per_m": 491, "ligand's_intrinsic_charge_e": -0.31}], "angles_degrees": {"F–Si–F": [105, 106], "F–Si–N": [111, 114]}, "centre's_charge_e": {"intrinsic": 1.96, "Bader": 3.29}, "dipole_moment_D": 3.07, "highest_filled_level_eV": -7.69, "orbital_gap_eV": 7.3, "zero_point_energy_kJ_per_mol": 630.1, "entropy_at_298_K_J_per_mol_K": 599, "strongest_harmonic_infrared_bands_[cm⁻¹,km/mol]": [[867, 163], [901, 265], [954, 193], [971, 509], [1049, 536]], "atoms_Å": "Si 0.000 0.000 0.000; F -1.420 0.691 -0.017; F 0.854 0.783 1.077; F 0.660 0.346 -1.395; C -2.088 -3.809 -0.088; Si -0.800 -2.703 -0.870; C 0.526 -3.702 -1.727; C -1.676 -1.656 -2.148; N -0.048 -1.643 0.334; Si 0.827 -2.252 1.752; C 0.226 -1.377 3.288; C 0.523 -4.079 2.006; C 2.656 -1.981 1.491; H -2.724 -3.242 0.595; H -1.662 -4.651 0.457; H -2.727 -4.215 -0.877; H 0.083 -4.373 -2.466; H 1.110 -4.310 -1.034; H 1.216 -3.035 -2.249; H -1.007 -0.991 -2.695; H -2.130 -2.335 -2.875; H -2.478 -1.057 -1.712; H -0.852 -1.505 3.405; H 0.710 -1.804 4.170; H 0.444 -0.309 3.270; H 1.188 -4.402 2.811; H -0.500 -4.282 2.326; H 0.743 -4.696 1.135; H 2.890 -0.922 1.366; H 3.229 -2.352 2.345; H 3.001 -2.511 0.600"}}, {"species": "SiF3", "name": "silicon trifluoride", "formula": "F3Si", "spin": "doublet", "⟨S²⟩_in_ωB97M-V": 0.751, "starts_relaxed": {"by the learned potential": 16, "by DFT, until clearly higher": 3}, "in_PBE0-D3(BJ)": {"bonds_to_the_centre": [{"ligand": "F", "count": 3, "distances_Å": {"Si–F": 1.581}, "bond_order": 0.73, "relaxed_force_constant_N_per_m": 555, "ligand's_intrinsic_charge_e": -0.54}], "angles_degrees": {"F–Si–F": [108]}, "centre's_charge_e": {"intrinsic": 1.63, "Bader": 2.55}, "centre's_intrinsic_spin_population": 0.83, "dipole_moment_D": 1.11, "highest_filled_level_eV": -7.92, "orbital_gap_eV": 4.48, "zero_point_energy_kJ_per_mol": 22.1, "entropy_at_298_K_J_per_mol_K": 283, "strongest_harmonic_infrared_bands_[cm⁻¹,km/mol]": [[282, 20], [399, 58], [826, 75], [954, 371]], "atoms_Å": "Si 0.000 0.000 0.000; F -1.015 0.765 0.940; F -0.079 0.652 -1.438; F 1.459 0.234 0.562"}}, {"species": "hmds", "name": "bis(trimethylsilyl)aminyl radical", "formula": "C6H18NSi2", "smiles": "C[Si](C)(C)[N][Si](C)(C)C", "spin": "doublet", "⟨S²⟩_in_ωB97M-V": 0.754}], "run_times": ["search over shapes, conformers and spins, with the learned potential OrbMol-v2, 3 runs (4 to 31 atoms): 36 to 120 s each on 4 vCPUs (AMD EPYC, Intel Xeon).", "PBE0-D3(BJ) relaxations and vibrations, in the DFT code (31 atoms): 280 s on 16 vCPUs (AMD EPYC).", "single points in four functionals, with PBE0's charges and bond orders, in the DFT code (31 atoms): 183 s on 16 vCPUs (AMD EPYC).", "PBE0-D3(BJ) relaxations and vibrations, in the DFT code (4 atoms): 34 s on 4 vCPUs (AMD EPYC).", "single points in four functionals, with PBE0's charges and bond orders, in the DFT code (4 atoms): 13 s on 4 vCPUs (AMD EPYC).", "PBE0-D3(BJ) relaxations and vibrations, in the DFT code (27 atoms): 251 s on 8 vCPUs (AMD EPYC).", "single points in four functionals, with PBE0's charges and bond orders, in the DFT code (27 atoms): 218 s on 8 vCPUs (AMD EPYC).", "CCSD(T) in a triple-zeta basis, and MP2 in a quadruple-zeta one, in the DFT code, 2 runs (27 to 31 atoms): 51 to 80 s each on one H200.", "CCSD(T) in a triple-zeta basis, and MP2 in a quadruple-zeta one, in the DFT code (4 atoms): 16 s on 4 vCPUs (AMD EPYC).", "PBE0-D3(BJ) single points of the two unrelaxed fragments, in the DFT code (27 atoms): 18 s on 8 vCPUs (AMD EPYC)."]}